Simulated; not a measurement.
{"material": "amorphous Al₆₁P₂₅Si₁₄ oxide", "nominal_atomic_percent": {"Al": 21.63, "O": 64.54, "P": 8.87, "Si": 4.96}, "how_its_cells_were_made": "The learned potential PET-MAD-S 1.6 cooled 6 melts of about 101 atoms (starting temperature 3400 to 4200 K) at 74 to 92 K/ps, with its pressure corrected to DFT's, to 45% of their starting temperature, and then to 300 K in a few ps. VASP, in r²SCAN+rVV10 without spin, then relaxed each glass's atoms and volume at 0 K. Springs kept the hot anions from pairing. So fast a quench leaves more disorder than a real glass has, and the composition may really crystallise or unmix.", "cell": "Number 3 of 6. One cell's values scatter about the glass's.", "atoms_in_the_cell": {"Al": 21, "O": 64, "P": 9, "Si": 5}, "structure": {"method": "A learned potential's quench, last relaxed in r²SCAN+rVV10 by our DFT code.", "cubic_cell_side_angstrom": 10.999, "positions_angstrom": {"Al": [[4.32, 4.16, 0.48], [0.08, 6.5, 5.93], [3.22, 8.94, 9.5], [5.25, 10.23, 5.03], [9.2, 6.75, 0.39], [8.06, 7.15, 2.9], [3.18, 10.95, 0.68], [1.12, 5.86, 0.47], [10.67, 0.5, 5.95], [1.73, 0.64, 9.29], [5.97, 4.09, 5.95], [10.32, 2.41, 4.07], [9.11, 3.54, 9.94], [1.13, 8.5, 1.02], [4.4, 0.61, 9.34], [9.55, 9.66, 2.01], [4.26, 4.36, 3.57], [1.05, 0.21, 2.76], [6.41, 10.39, 0.37], [8.9, 4.34, 1.77], [3.46, 6.24, 1.8]], "O": [[2.83, 2.46, 5.88], [9.63, 3.6, 8.3], [2.38, 9.39, 0.05], [0.33, 0.79, 4.29], [5.74, 10.82, 8.36], [9.58, 4.77, 0.12], [0.56, 8.21, 8.7], [4.75, 10.66, 10.86], [9.37, 3.99, 3.53], [4.87, 2.24, 8.82], [10.26, 2.33, 5.97], [0.43, 5.02, 2.0], [7.41, 9.49, 10.37], [0.63, 6.03, 4.32], [3.34, 3.97, 7.98], [0.34, 9.63, 2.18], [4.01, 2.62, 3.72], [4.96, 5.0, 4.95], [2.98, 10.51, 8.69], [5.22, 9.27, 6.48], [4.62, 9.18, 3.79], [6.78, 0.01, 4.64], [2.01, 7.13, 1.55], [6.16, 9.59, 1.89], [0.83, 3.49, 3.92], [4.78, 4.98, 2.01], [0.31, 10.42, 7.14], [8.87, 8.14, 1.68], [1.55, 1.85, 8.09], [9.82, 2.13, 10.71], [6.48, 7.64, 3.38], [2.68, 0.16, 2.28], [10.92, 7.3, 0.4], [8.15, 5.88, 1.72], [0.17, 1.36, 1.65], [9.01, 10.91, 5.78], [2.64, 5.14, 3.27], [8.75, 1.47, 3.85], [4.02, 0.47, 5.07], [2.73, 7.29, 9.14], [8.74, 10.0, 3.5], [9.41, 10.86, 0.75], [2.92, 1.25, 10.46], [8.74, 6.46, 4.34], [10.37, 8.01, 6.35], [7.61, 4.16, 5.48], [9.35, 9.39, 8.54], [7.38, 3.14, 10.2], [0.88, 5.76, 9.59], [4.53, 7.66, 1.8], [4.82, 4.57, 9.87], [7.06, 8.61, 7.95], [7.05, 1.0, 0.5], [4.83, 8.57, 8.92], [2.77, 5.02, 0.53], [7.68, 3.09, 1.66], [8.51, 7.18, 9.84], [5.82, 4.3, 7.68], [0.37, 0.25, 10.32], [1.34, 6.43, 7.18], [9.95, 5.0, 6.03], [5.35, 2.74, 0.7], [0.98, 3.99, 6.94], [5.36, 2.41, 5.83]], "P": [[1.09, 4.9, 3.39], [6.85, 2.5, 0.5], [5.7, 9.35, 7.93], [8.29, 0.13, 4.44], [10.44, 0.91, 0.35], [5.44, 8.51, 2.69], [4.1, 1.98, 5.11], [4.77, 3.74, 8.61], [1.36, 6.85, 8.65]], "Si": [[8.11, 8.62, 9.25], [2.21, 3.03, 7.28], [10.41, 3.65, 6.94], [8.78, 4.94, 4.79], [10.6, 9.02, 7.59]]}}, "density": {"method": "The volume that VASP's r²SCAN+rVV10 gave after the learned potential's quench.", "known_error": "It was 4% from the measured density (root mean square) in 45 oxide glasses and dense films.", "g_per_cm3": 2.51}, "thermal_conductivity": {"method": "Calculated by the harmonic theory of Allen and Feldman, in r²SCAN+rVV10 without spin, by our plane-wave PAW DFT code. That relaxed the cell's atoms again at its volume, to 0.003 eV/Å, and found its force constants by perturbation theory, at 500 eV and Γ. They were interpolated to 4×4×4 wavevectors, with the long-ranged forces of the Born charges. A mode's diffusivity sums its couplings to the others by the heat flux, and we gave that sum's delta function a Gaussian's standard deviation of 1.6 meV, which is four spacings of the lower half of the modes. The modes have Bose–Einstein statistics, and the structure is frozen at every temperature. Anharmonicity, the long free paths of sound waves, any electrons' heat and a film's interfaces are left out.", "known_error": "It usually reads low, and it failed its check on films. For about 55 bulk oxide glasses at room temperature, it gave a median 0.8 of the measured value, and 0.65 to 1.1 for eight in ten. About a quarter of those were measured as diffusivities, which we multiplied by our own heat capacities. For 19 oxide and nitride films the median was 0.8 too, but that range was 0.5 to 1.6, and it predicted the changes between one laboratory's films no better than assuming none. In–Zn and In–Ga–Zn oxides read 0.45 to 0.75, and no oxide of Hf or Zr could be checked. Other temperatures are nearly unchecked, and the cold values can be much lower still, as Si₃N₄'s was at 100 K.", "at_300_k_w_per_m_k": 0.888, "along_x_y_and_z_at_300_k_w_per_m_k": [0.904, 0.835, 0.924], "by_temperature_w_per_m_k": {"100 K": 0.424, "150 K": 0.597, "200 K": 0.723, "250 K": 0.817, "300 K": 0.888, "400 K": 0.984, "500 K": 1.04, "600 K": 1.08}}, "dielectric_response": {"method": "Perturbation theory in r²SCAN+rVV10 by our DFT code, on a shifted 2×2×2 mesh, with the ions' part from the harmonic modes at Γ. One soft mode can dominate that part in a cell.", "known_error": "These weren't themselves checked against measurements. In 356 oxide cells both constants were a median 2% above those of a method in VASP, whose static constant erred by about 25% against measured oxides. That one was 1.6 to 1.8 times too high for five of nine films with much La or Zr, and only 0.4 to 0.6 of the four highest measured constants, those of Nb₂O₅, SrTa₂O₆, LaLuO₃ and a bismuth borate.", "electronic_dielectric_constant": 2.32, "static_dielectric_constant": 4.86, "mean_born_charges_e": {"Al": 2.7, "O": -1.62, "P": 3.44, "Si": 3.18}}, "run_times": ["r²SCAN+rVV10 relaxation, perturbation theory with a field and Allen–Feldman sums in our DFT code (99 atoms): 311 s on 16 vCPUs (AMD EPYC)."]}